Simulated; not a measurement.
{"material": "amorphous AlNbO₄ on GaN", "family": "amorphous insulators on GaN and silicon carbide", "design": {"channel": "GaN", "host": "Nb", "guest": "Al", "share": 0.5, "nitrogen": 0}, "what": "one periodic stack of amorphous AlNbO₄ and GaN(0001), with two interfaces", "formula": "Al19Ga120Nb19H18N120O85", "method": "Quenched from the melt with the learned potential PET-MAD, and partly relaxed in r²SCAN with the channel's inner planes held. The barriers use this stack's line-up, HSE06 edges for the channel, and dielectric-dependent PBE0 edges for the vibrating glass. The channel is two mirrored halves, whose backs are capped with hydrogen and face each other across a gap.", "check_against_measurements": {"summary": "Barriers for holes were compared with 18 photoemission values from three groups, mostly of simple oxides on GaN. A change of insulator within one group's values was 0.63 eV off, against 1.03 eV for predicting no change, but among the metal oxides alone it was hardly better than predicting no change. Barriers for electrons failed the same check (1.6 eV off, no better than no change), and oxynitrides, the interface's own dipole and the other properties are unchecked.", "properties": {"barrier for holes": {"bar": "missed, with an error in a change of 0.63 eV, where 0.5 was allowed and predicting no change gives 1.03", "least_change_taken_as_resolved": "0.65 eV"}}, "failed": {"barrier for electrons": "an error in a change of 1.63 eV, against a bar of 0.50 and 1.60 for predicting no change"}}, "known_limit": "Against 12 measured cases on GaN and SiC, ten of this method's conduction edges were within about 0.8 eV, as often high as low. MgO's was about 3 eV too low, and that of an oxide of Al and Ti 1.5 eV too high. So a change in the barrier for electrons between insulators was no better than predicting none.", "caveats": ["By our own rule, a cell is partly crystallised if its cations' strongest Bragg peak is over half a perfect crystal's. Glassy ones have 0.15 to 0.4 of it, and some lie between.", "The hybrid's gaps of these glasses can miss those of real films by about 2 eV either way. Silica's is 9.9 eV against a measured 8.9 (Afanas'ev and Stesmans, 2000), and MgO's barriers on GaN are 2.3 eV for holes and 0.1 for electrons, against a measured 1.2 and 2.8 (Supardan and colleagues, 2019)."], "against_photoemission": "This very pair wasn't compared. In the check's Al₂O₃ on GaN, the insulator's conduction edge over the channel's valence edge is 0.13 eV above the median of 3 series of measurements (whose values span 0.8 eV), and the barrier for holes is within 0.1 eV of the median of 2 series of measurements (whose values span 0.8 eV). In the check's Al₀.₆₄Ti₀.₃₆O₁.₆₈ on GaN, the insulator's conduction edge over the channel's valence edge is 1.55 eV above one group's measured value, and the barrier for holes is 0.66 eV above one group's measured value. This design may miss by another amount.", "quench_ps": 13.8, "partly_crystallised": false, "strongest_bragg_peak_of_the_cations": 0.395, "barriers_ev": {"electrons": 0.903, "holes": 1.81}, "r2scan_gap_at_one_k_point_ev": 2.341, "largest_force_left_ev_angstrom": 0.588, "structure_from_learned_potential": {"lattice_angstrom": [[9.567, 5.524, 0.0], [-9.567, 5.524, 0.0], [0.0, 0.0, 47.809]], "sites_fractional": [["Ga", 0.9952, 0.5039, 0.5863], ["Ga", 0.1656, 0.8307, 0.5881], ["Ga", 0.9985, 0.9995, 0.5876], ["Ga", 0.1683, 0.3381, 0.5847], ["Ga", 0.3335, 0.6683, 0.5821], ["Ga", 0.3232, 0.1637, 0.5891], ["Ga", 0.504, 0.498, 0.5842], ["Ga", 0.661, 0.8335, 0.587], ["Ga", 0.497, 0.9972, 0.5876], ["Ga", 0.6619, 0.3332, 0.5856], ["Ga", 0.8311, 0.6678, 0.5872], ["Ga", 0.8408, 0.1763, 0.5896], ["N", 0.164, 0.6658, 0.5725], ["N", 0.3311, 0.9996, 0.5748], ["N", 0.1597, 0.1667, 0.5731], ["N", 0.3371, 0.5002, 0.5717], ["N", 0.5007, 0.8368, 0.5718], ["N", 0.4924, 0.3252, 0.573], ["N", 0.6667, 0.6696, 0.5726], ["N", 0.8324, 0.0045, 0.5752], ["N", 0.6678, 0.1659, 0.5755], ["N", 0.8282, 0.5019, 0.5724], ["N", 0.9995, 0.8335, 0.5743], ["N", 0.0011, 0.3393, 0.5731], ["Ga", 0.1654, 0.6666, 0.5321], ["Ga", 0.333, 1.0, 0.5336], ["Ga", 0.1659, 0.1662, 0.5326], ["Ga", 0.3339, 0.4994, 0.5315], ["Ga", 0.5013, 0.8347, 0.5318], ["Ga", 0.4984, 0.3312, 0.5324], ["Ga", 0.6672, 0.6676, 0.5323], ["Ga", 0.8337, 0.0013, 0.5336], ["Ga", 0.6673, 0.166, 0.5335], ["Ga", 0.8328, 0.5008, 0.5323], ["Ga", 0.0, 0.8332, 0.5331], ["Ga", 0.9997, 0.3339, 0.5325], ["N", 0.0, 0.5, 0.5192], ["N", 0.1667, 0.8333, 0.5192], ["N", 0.0, 0.0, 0.5192], ["N", 0.1667, 0.3333, 0.5192], ["N", 0.3333, 0.6667, 0.5192], ["N", 0.3333, 0.1667, 0.5192], ["N", 0.5, 0.5, 0.5192], ["N", 0.6667, 0.8333, 0.5192], ["N", 0.5, 0.0, 0.5192], ["N", 0.6667, 0.3333, 0.5192], ["N", 0.8333, 0.6667, 0.5192], ["N", 0.8333, 0.1667, 0.5192], ["Ga", 0.0, 0.5, 0.4782], ["Ga", 0.1667, 0.8333, 0.4782], ["Ga", 0.0, 0.0, 0.4782], ["Ga", 0.1667, 0.3333, 0.4782], ["Ga", 0.3333, 0.6667, 0.4782], ["Ga", 0.3333, 0.1667, 0.4782], ["Ga", 0.5, 0.5, 0.4782], ["Ga", 0.6667, 0.8333, 0.4782], ["Ga", 0.5, 0.0, 0.4782], ["Ga", 0.6667, 0.3333, 0.4782], ["Ga", 0.8333, 0.6667, 0.4782], ["Ga", 0.8333, 0.1667, 0.4782], ["N", 0.1667, 0.6667, 0.4648], ["N", 0.3333, 1.0, 0.4648], ["N", 0.1667, 0.1667, 0.4648], ["N", 0.3333, 0.5, 0.4648], ["N", 0.5, 0.8333, 0.4648], ["N", 0.5, 0.3333, 0.4648], ["N", 0.6667, 0.6667, 0.4648], ["N", 0.8333, 1.0, 0.4648], ["N", 0.6667, 0.1667, 0.4648], ["N", 0.8333, 0.5, 0.4648], ["N", 0.0, 0.8333, 0.4648], ["N", 1.0, 0.3333, 0.4648], ["Ga", 0.1667, 0.6667, 0.4239], ["Ga", 0.3333, 1.0, 0.4239], ["Ga", 0.1667, 0.1667, 0.4239], ["Ga", 0.3333, 0.5, 0.4239], ["Ga", 0.5, 0.8333, 0.4239], ["Ga", 0.5, 0.3333, 0.4239], ["Ga", 0.6667, 0.6667, 0.4239], ["Ga", 0.8333, 1.0, 0.4239], ["Ga", 0.6667, 0.1667, 0.4239], ["Ga", 0.8333, 0.5, 0.4239], ["Ga", 0.0, 0.8333, 0.4239], ["Ga", 1.0, 0.3333, 0.4239], ["N", 0.0, 0.5, 0.4105], ["N", 0.1667, 0.8333, 0.4105], ["N", 0.0, 0.0, 0.4105], ["N", 0.1667, 0.3333, 0.4105], ["N", 0.3333, 0.6667, 0.4105], ["N", 0.3333, 0.1667, 0.4105], ["N", 0.5, 0.5, 0.4105], ["N", 0.6667, 0.8333, 0.4105], ["N", 0.5, 0.0, 0.4105], ["N", 0.6667, 0.3333, 0.4105], ["N", 0.8333, 0.6667, 0.4105], ["N", 0.8333, 0.1667, 0.4105], ["Ga", 0.0, 0.5, 0.3696], ["Ga", 0.1667, 0.8333, 0.3696], ["Ga", 0.0, 0.0, 0.3696], ["Ga", 0.1667, 0.3333, 0.3696], ["Ga", 0.3333, 0.6667, 0.3696], ["Ga", 0.3333, 0.1667, 0.3696], ["Ga", 0.5, 0.5, 0.3696], ["Ga", 0.6667, 0.8333, 0.3696], ["Ga", 0.5, 0.0, 0.3696], ["Ga", 0.6667, 0.3333, 0.3696], ["Ga", 0.8333, 0.6667, 0.3696], ["Ga", 0.8333, 0.1667, 0.3696], ["N", 0.1667, 0.6667, 0.3562], ["N", 0.3333, 1.0, 0.3562], ["N", 0.1667, 0.1667, 0.3562], ["N", 0.3333, 0.5, 0.3562], ["N", 0.5, 0.8333, 0.3562], ["N", 0.5, 0.3333, 0.3562], ["N", 0.6667, 0.6667, 0.3562], ["N", 0.8333, 1.0, 0.3562], ["N", 0.6667, 0.1667, 0.3562], ["N", 0.8333, 0.5, 0.3562], ["N", 0.0, 0.8333, 0.3562], ["N", 1.0, 0.3333, 0.3562], ["H", 0.3333, 1.0, 0.3348], ["H", 0.1667, 0.1667, 0.3348], ["H", 0.3333, 0.5, 0.3348], ["H", 0.5, 0.8333, 0.3348], ["H", 0.6667, 0.6667, 0.3348], ["H", 0.6667, 0.1667, 0.3348], ["H", 0.8333, 0.5, 0.3348], ["H", 0.0, 0.8333, 0.3348], ["H", 1.0, 0.3333, 0.3348], ["Ga", 0.9987, 0.4994, 0.9997], ["Ga", 0.1726, 0.8324, 0.9986], ["Ga", 0.0042, 0.0008, 0.9984], ["Ga", 0.1684, 0.3336, 0.0002], ["Ga", 0.3363, 0.6659, 0.0011], ["Ga", 0.3348, 0.1673, 0.0002], ["Ga", 0.5025, 0.4992, 0.0012], ["Ga", 0.6705, 0.8341, 0.0013], ["Ga", 0.5018, 0.0009, 0.9991], ["Ga", 0.6686, 0.3338, 0.9993], ["Ga", 0.8335, 0.6655, 0.0003], ["Ga", 0.8342, 0.1678, 0.0014], ["N", 0.1679, 0.6646, 0.0131], ["N", 0.3359, 0.0007, 0.0127], ["N", 0.168, 0.167, 0.0138], ["N", 0.3348, 0.499, 0.0137], ["N", 0.5026, 0.8362, 0.0133], ["N", 0.502, 0.3323, 0.0134], ["N", 0.6671, 0.6676, 0.0147], ["N", 0.8376, 0.0013, 0.0128], ["N", 0.6652, 0.1665, 0.0137], ["N", 0.8334, 0.4973, 0.014], ["N", 0.0054, 0.834, 0.0119], ["N", 0.0025, 0.3345, 0.0132], ["Ga", 0.1664, 0.6664, 0.054], ["Ga", 0.3337, 0.0, 0.0538], ["Ga", 0.1667, 0.1665, 0.0541], ["Ga", 0.3335, 0.4996, 0.0544], ["Ga", 0.5006, 0.8343, 0.0542], ["Ga", 0.5006, 0.333, 0.0542], ["Ga", 0.6669, 0.6667, 0.0547], ["Ga", 0.8345, 0.0002, 0.0541], ["Ga", 0.6659, 0.1668, 0.0543], ["Ga", 0.8331, 0.4993, 0.0542], ["Ga", 0.0011, 0.8337, 0.0534], ["Ga", 0.0008, 0.3341, 0.0541], ["N", 0.0, 0.5, 0.0677], ["N", 0.1667, 0.8333, 0.0677], ["N", 0.0, 0.0, 0.0677], ["N", 0.1667, 0.3333, 0.0677], ["N", 0.3333, 0.6667, 0.0677], ["N", 0.3333, 0.1667, 0.0677], ["N", 0.5, 0.5, 0.0677], ["N", 0.6667, 0.8333, 0.0677], ["N", 0.5, 0.0, 0.0677], ["N", 0.6667, 0.3333, 0.0677], ["N", 0.8333, 0.6667, 0.0677], ["N", 0.8333, 0.1667, 0.0677], ["Ga", 0.0, 0.5, 0.1086], ["Ga", 0.1667, 0.8333, 0.1086], ["Ga", 0.0, 0.0, 0.1086], ["Ga", 0.1667, 0.3333, 0.1086], ["Ga", 0.3333, 0.6667, 0.1086], ["Ga", 0.3333, 0.1667, 0.1086], ["Ga", 0.5, 0.5, 0.1086], ["Ga", 0.6667, 0.8333, 0.1086], ["Ga", 0.5, 0.0, 0.1086], ["Ga", 0.6667, 0.3333, 0.1086], ["Ga", 0.8333, 0.6667, 0.1086], ["Ga", 0.8333, 0.1667, 0.1086], ["N", 0.1667, 0.6667, 0.122], ["N", 0.3333, 1.0, 0.122], ["N", 0.1667, 0.1667, 0.122], ["N", 0.3333, 0.5, 0.122], ["N", 0.5, 0.8333, 0.122], ["N", 0.5, 0.3333, 0.122], ["N", 0.6667, 0.6667, 0.122], ["N", 0.8333, 1.0, 0.122], ["N", 0.6667, 0.1667, 0.122], ["N", 0.8333, 0.5, 0.122], ["N", 0.0, 0.8333, 0.122], ["N", 1.0, 0.3333, 0.122], ["Ga", 0.1667, 0.6667, 0.163], ["Ga", 0.3333, 1.0, 0.163], ["Ga", 0.1667, 0.1667, 0.163], ["Ga", 0.3333, 0.5, 0.163], ["Ga", 0.5, 0.8333, 0.163], ["Ga", 0.5, 0.3333, 0.163], ["Ga", 0.6667, 0.6667, 0.163], ["Ga", 0.8333, 1.0, 0.163], ["Ga", 0.6667, 0.1667, 0.163], ["Ga", 0.8333, 0.5, 0.163], ["Ga", 0.0, 0.8333, 0.163], ["Ga", 1.0, 0.3333, 0.163], ["N", 0.0, 0.5, 0.1764], ["N", 0.1667, 0.8333, 0.1764], ["N", 0.0, 0.0, 0.1764], ["N", 0.1667, 0.3333, 0.1764], ["N", 0.3333, 0.6667, 0.1764], ["N", 0.3333, 0.1667, 0.1764], ["N", 0.5, 0.5, 0.1764], ["N", 0.6667, 0.8333, 0.1764], ["N", 0.5, 0.0, 0.1764], ["N", 0.6667, 0.3333, 0.1764], ["N", 0.8333, 0.6667, 0.1764], ["N", 0.8333, 0.1667, 0.1764], ["Ga", 0.0, 0.5, 0.2173], ["Ga", 0.1667, 0.8333, 0.2173], ["Ga", 0.0, 0.0, 0.2173], ["Ga", 0.1667, 0.3333, 0.2173], ["Ga", 0.3333, 0.6667, 0.2173], ["Ga", 0.3333, 0.1667, 0.2173], ["Ga", 0.5, 0.5, 0.2173], ["Ga", 0.6667, 0.8333, 0.2173], ["Ga", 0.5, 0.0, 0.2173], ["Ga", 0.6667, 0.3333, 0.2173], ["Ga", 0.8333, 0.6667, 0.2173], ["Ga", 0.8333, 0.1667, 0.2173], ["N", 0.1667, 0.6667, 0.2307], ["N", 0.3333, 1.0, 0.2307], ["N", 0.1667, 0.1667, 0.2307], ["N", 0.3333, 0.5, 0.2307], ["N", 0.5, 0.8333, 0.2307], ["N", 0.5, 0.3333, 0.2307], ["N", 0.6667, 0.6667, 0.2307], ["N", 0.8333, 1.0, 0.2307], ["N", 0.6667, 0.1667, 0.2307], ["N", 0.8333, 0.5, 0.2307], ["N", 0.0, 0.8333, 0.2307], ["N", 1.0, 0.3333, 0.2307], ["H", 0.3333, 1.0, 0.252], ["H", 0.1667, 0.1667, 0.252], ["H", 0.3333, 0.5, 0.252], ["H", 0.5, 0.8333, 0.252], ["H", 0.6667, 0.6667, 0.252], ["H", 0.6667, 0.1667, 0.252], ["H", 0.8333, 0.5, 0.252], ["H", 0.0, 0.8333, 0.252], ["H", 1.0, 0.3333, 0.252], ["O", 0.7277, 0.2073, 0.6691], ["O", 0.6304, 0.2284, 0.9035], ["O", 0.642, 0.5648, 0.6748], ["O", 0.0914, 0.205, 0.6665], ["Nb", 0.1802, 0.1829, 0.9427], ["O", 0.7118, 0.0469, 0.9145], ["Nb", 0.0958, 0.649, 0.6539], ["Al", 0.8076, 0.8311, 0.64], ["O", 0.3755, 0.9123, 0.9032], ["O", 0.4615, 0.7341, 0.9155], ["O", 0.319, 0.1706, 0.9616], ["O", 0.6346, 0.4412, 0.7209], ["O", 0.4851, 0.0946, 0.8553], ["O", 0.1567, 0.8919, 0.7249], ["Nb", 0.8247, 0.9174, 0.7864], ["O", 0.0283, 0.0278, 0.9602], ["Nb", 0.8196, 0.5757, 0.7005], ["Nb", 0.6491, 0.0834, 0.6972], ["O", 0.1949, 0.3788, 0.6233], ["O", 0.6585, 0.8305, 0.6257], ["O", 0.806, 0.1838, 0.9641], ["O", 0.7948, 0.671, 0.6259], ["O", 0.2083, 0.2676, 0.7885], ["Al", 0.6627, 0.8245, 0.8512], ["Nb", 0.3176, 0.7809, 0.9344], ["O", 0.3825, 0.9318, 0.7573], ["O", 0.0624, 0.2927, 0.8714], ["Nb", 0.5412, 0.6754, 0.9417], ["Al", 0.4925, 0.5527, 0.6901], ["O", 0.7983, 0.9778, 0.8664], ["O", 0.6594, 0.2018, 0.7285], ["O", 0.8193, 0.8672, 0.6753], ["O", 0.7864, 0.465, 0.6666], ["Nb", 0.295, 0.8636, 0.7226], ["O", 0.3512, 0.3831, 0.6942], ["O", 0.6562, 0.4429, 0.8679], ["Nb", 0.7331, 0.8417, 0.7102], ["O", 0.7982, 0.5098, 0.9173], ["O", 0.1841, 0.0544, 0.6807], ["Al", 0.8132, 0.3512, 0.6433], ["Nb", 0.3915, 0.8985, 0.8636], ["O", 0.1759, 0.3273, 0.9612], ["O", 0.1605, 0.6383, 0.9185], ["O", 0.9161, 0.5209, 0.726], ["O", 0.9043, 0.3092, 0.917], ["O", 0.0982, 0.197, 0.7322], ["O", 0.7729, 0.0351, 0.7144], ["O", 0.8074, 0.6422, 0.964], ["Al", 0.0075, 0.4028, 0.8568], ["O", 0.4488, 0.0043, 0.6999], ["O", 0.9856, 0.5014, 0.9613], ["O", 0.1995, 0.6616, 0.7313], ["O", 0.974, 0.9719, 0.627], ["Nb", 0.2887, 0.209, 0.8149], ["O", 0.0117, 0.0994, 0.9051], ["Al", 0.6801, 0.5019, 0.946], ["O", 0.7169, 0.564, 0.8112], ["Nb", 0.6554, 0.2633, 0.8641], ["Nb", 0.5429, 0.2723, 0.7378], ["O", 0.5113, 0.834, 0.8594], ["O", 0.5023, 0.4842, 0.6234], ["O", 0.6716, 0.3564, 0.6237], ["Nb", 0.867, 0.125, 0.8909], ["O", 0.1978, 0.7564, 0.8633], ["O", 0.2881, 0.7615, 0.6694], ["O", 0.9052, 0.7323, 0.8816], ["Nb", 0.0478, 0.5586, 0.7558], ["O", 0.6938, 0.8515, 0.815], ["O", 0.0678, 0.465, 0.6649], ["O", 0.9353, 0.835, 0.7904], ["O", 0.9744, 0.5146, 0.8784], ["O", 0.2914, 0.0552, 0.7991], ["O", 0.7439, 0.855, 0.7526], ["O", 0.2721, 0.2504, 0.9069], ["O", 0.2669, 0.1406, 0.6247], ["O", 0.5153, 0.5026, 0.9623], ["O", 0.8269, 0.7293, 0.7171], ["O", 0.1459, 0.7152, 0.7844], ["Al", 0.7124, 0.411, 0.7966], ["O", 0.9603, 0.512, 0.624], ["Al", 0.1296, 0.0839, 0.6478], ["O", 0.1866, 0.1503, 0.8477], ["O", 0.6642, 0.8249, 0.9621], ["Al", 0.0139, 0.6842, 0.8672], ["Al", 0.8992, 0.6726, 0.8025], ["O", 0.1444, 0.7824, 0.6252], ["Nb", 0.4593, 0.8095, 0.6499], ["O", 0.424, 0.6121, 0.6641], ["Al", 0.1529, 0.2049, 0.8801], ["Al", 0.0721, 0.2472, 0.7658], ["Nb", 0.6681, 0.1607, 0.9399], ["Al", 0.0525, 0.3172, 0.6478], ["O", 0.3565, 0.6599, 0.6198], ["O", 0.5559, 0.6916, 0.7138], ["O", 0.0041, 0.6883, 0.8304], ["Nb", 0.9592, 0.492, 0.9231], ["O", 0.6979, 0.3126, 0.8254], ["O", 0.0576, 0.401, 0.7621], ["O", 0.355, 0.1901, 0.7278], ["O", 0.4477, 0.3725, 0.8267], ["O", 0.5157, 0.0141, 0.9587], ["O", 0.5923, 0.8963, 0.6782], ["O", 0.6341, 0.6013, 0.9182], ["Al", 0.6676, 0.5028, 0.6422], ["Al", 0.6019, 0.5134, 0.8399], ["O", 0.2294, 0.8281, 0.9617], ["O", 0.9271, 0.1098, 0.7825], ["Al", 0.3644, 0.5131, 0.6338], ["O", 0.8789, 0.5274, 0.781], ["O", 0.4821, 0.9494, 0.6255], ["Nb", 0.2152, 0.2026, 0.7037], ["O", 0.1068, 0.5045, 0.8292], ["O", 0.6563, 0.3303, 0.9592], ["O", 0.6408, 0.6601, 0.8604], ["O", 0.8226, 0.2471, 0.8629], ["O", 0.5685, 0.3129, 0.7753], ["Al", 0.2947, 0.9016, 0.7892], ["O", 0.3689, 0.6723, 0.9626], ["Al", 0.7379, 0.6049, 0.8897], ["O", 0.0001, 0.6945, 0.6791], ["O", 0.8905, 0.2461, 0.6273], ["O", 0.3303, 0.8415, 0.8204], ["Al", 0.1616, 0.6793, 0.8237]]}, "structure_after_r2scan": {"lattice_angstrom": [[9.567, 5.524, 0.0], [-9.567, 5.524, 0.0], [0.0, 0.0, 47.809]], "sites_fractional": [["Ga", 0.9965, 0.5011, 0.5849], ["Ga", 0.1627, 0.8266, 0.5891], ["Ga", 0.9992, 0.9975, 0.5877], ["Ga", 0.1671, 0.3347, 0.5852], ["Ga", 0.3357, 0.6642, 0.5819], ["Ga", 0.325, 0.1617, 0.589], ["Ga", 0.5054, 0.495, 0.5841], ["Ga", 0.6609, 0.831, 0.5872], ["Ga", 0.4953, 0.9925, 0.5883], ["Ga", 0.6644, 0.3306, 0.5869], ["Ga", 0.8313, 0.6664, 0.5868], ["Ga", 0.84, 0.1716, 0.5899], ["N", 0.1671, 0.6654, 0.5729], ["N", 0.3295, 0.9951, 0.5753], ["N", 0.1606, 0.1647, 0.5733], ["N", 0.3364, 0.4947, 0.5717], ["N", 0.5011, 0.8345, 0.5718], ["N", 0.4953, 0.3227, 0.5732], ["N", 0.6663, 0.6675, 0.5726], ["N", 0.8329, 0.0014, 0.5752], ["N", 0.6668, 0.1621, 0.5761], ["N", 0.8281, 0.5, 0.5724], ["N", 0.9998, 0.8317, 0.5742], ["N", 0.0005, 0.335, 0.5731], ["Ga", 0.1661, 0.6672, 0.5322], ["Ga", 0.3327, 0.9993, 0.5338], ["Ga", 0.1659, 0.1661, 0.5327], ["Ga", 0.3336, 0.4984, 0.5314], ["Ga", 0.5016, 0.8349, 0.5318], ["Ga", 0.499, 0.3308, 0.5326], ["Ga", 0.6671, 0.6674, 0.5323], ["Ga", 0.8337, 0.0009, 0.5336], ["Ga", 0.667, 0.1657, 0.5338], ["Ga", 0.832, 0.5004, 0.5322], ["Ga", 0.0002, 0.8332, 0.5331], ["Ga", 0.9997, 0.333, 0.5325], ["N", 0.0, 0.5, 0.5192], ["N", 0.1667, 0.8333, 0.5192], ["N", 0.0, 0.0, 0.5192], ["N", 0.1667, 0.3333, 0.5192], ["N", 0.3333, 0.6667, 0.5192], ["N", 0.3333, 0.1667, 0.5192], ["N", 0.5, 0.5, 0.5192], ["N", 0.6667, 0.8333, 0.5192], ["N", 0.5, 0.0, 0.5192], ["N", 0.6667, 0.3333, 0.5192], ["N", 0.8333, 0.6667, 0.5192], ["N", 0.8333, 0.1667, 0.5192], ["Ga", 0.0, 0.5, 0.4782], ["Ga", 0.1667, 0.8333, 0.4782], ["Ga", 0.0, 0.0, 0.4782], ["Ga", 0.1667, 0.3333, 0.4782], ["Ga", 0.3333, 0.6667, 0.4782], ["Ga", 0.3333, 0.1667, 0.4782], ["Ga", 0.5, 0.5, 0.4782], ["Ga", 0.6667, 0.8333, 0.4782], ["Ga", 0.5, 0.0, 0.4782], ["Ga", 0.6667, 0.3333, 0.4782], ["Ga", 0.8333, 0.6667, 0.4782], ["Ga", 0.8333, 0.1667, 0.4782], ["N", 0.1667, 0.6667, 0.4648], ["N", 0.3333, 1.0, 0.4648], ["N", 0.1667, 0.1667, 0.4648], ["N", 0.3333, 0.5, 0.4648], ["N", 0.5, 0.8333, 0.4648], ["N", 0.5, 0.3333, 0.4648], ["N", 0.6667, 0.6667, 0.4648], ["N", 0.8333, 1.0, 0.4648], ["N", 0.6667, 0.1667, 0.4648], ["N", 0.8333, 0.5, 0.4648], ["N", 0.0, 0.8333, 0.4648], ["N", 1.0, 0.3333, 0.4648], ["Ga", 0.1667, 0.6667, 0.4239], ["Ga", 0.3333, 1.0, 0.4239], ["Ga", 0.1667, 0.1667, 0.4239], ["Ga", 0.3333, 0.5, 0.4239], ["Ga", 0.5, 0.8333, 0.4239], ["Ga", 0.5, 0.3333, 0.4239], ["Ga", 0.6667, 0.6667, 0.4239], ["Ga", 0.8333, 1.0, 0.4239], ["Ga", 0.6667, 0.1667, 0.4239], ["Ga", 0.8333, 0.5, 0.4239], ["Ga", 0.0, 0.8333, 0.4239], ["Ga", 1.0, 0.3333, 0.4239], ["N", 0.0, 0.5, 0.4105], ["N", 0.1667, 0.8333, 0.4105], ["N", 0.0, 0.0, 0.4105], ["N", 0.1667, 0.3333, 0.4105], ["N", 0.3333, 0.6667, 0.4105], ["N", 0.3333, 0.1667, 0.4105], ["N", 0.5, 0.5, 0.4105], ["N", 0.6667, 0.8333, 0.4105], ["N", 0.5, 0.0, 0.4105], ["N", 0.6667, 0.3333, 0.4105], ["N", 0.8333, 0.6667, 0.4105], ["N", 0.8333, 0.1667, 0.4105], ["Ga", 0.0, 0.5, 0.3696], ["Ga", 0.1667, 0.8333, 0.3696], ["Ga", 0.0, 0.0, 0.3696], ["Ga", 0.1667, 0.3333, 0.3696], ["Ga", 0.3333, 0.6667, 0.3696], ["Ga", 0.3333, 0.1667, 0.3696], ["Ga", 0.5, 0.5, 0.3696], ["Ga", 0.6667, 0.8333, 0.3696], ["Ga", 0.5, 0.0, 0.3696], ["Ga", 0.6667, 0.3333, 0.3696], ["Ga", 0.8333, 0.6667, 0.3696], ["Ga", 0.8333, 0.1667, 0.3696], ["N", 0.1667, 0.6667, 0.3562], ["N", 0.3333, 1.0, 0.3562], ["N", 0.1667, 0.1667, 0.3562], ["N", 0.3333, 0.5, 0.3562], ["N", 0.5, 0.8333, 0.3562], ["N", 0.5, 0.3333, 0.3562], ["N", 0.6667, 0.6667, 0.3562], ["N", 0.8333, 1.0, 0.3562], ["N", 0.6667, 0.1667, 0.3562], ["N", 0.8333, 0.5, 0.3562], ["N", 0.0, 0.8333, 0.3562], ["N", 1.0, 0.3333, 0.3562], ["H", 0.3333, 1.0, 0.3348], ["H", 0.1667, 0.1667, 0.3348], ["H", 0.3333, 0.5, 0.3348], ["H", 0.5, 0.8333, 0.3348], ["H", 0.6667, 0.6667, 0.3348], ["H", 0.6667, 0.1667, 0.3348], ["H", 0.8333, 0.5, 0.3348], ["H", 0.0, 0.8333, 0.3348], ["H", 1.0, 0.3333, 0.3348], ["Ga", 0.9983, 0.5018, 0.9999], ["Ga", 0.1725, 0.8347, 0.9987], ["Ga", 0.0044, 0.0033, 0.9981], ["Ga", 0.1679, 0.3356, 0.0008], ["Ga", 0.3357, 0.6681, 0.001], ["Ga", 0.3344, 0.1695, 0.0004], ["Ga", 0.5019, 0.502, 0.0013], ["Ga", 0.6698, 0.8357, 0.0013], ["Ga", 0.5016, 0.0033, 0.9993], ["Ga", 0.6679, 0.3363, 0.9995], ["Ga", 0.8332, 0.6676, 0.0006], ["Ga", 0.8331, 0.1698, 0.0014], ["N", 0.1678, 0.6668, 0.0131], ["N", 0.3357, 0.0027, 0.0128], ["N", 0.1678, 0.1689, 0.014], ["N", 0.3345, 0.5016, 0.0138], ["N", 0.5022, 0.8382, 0.0133], ["N", 0.5016, 0.335, 0.0135], ["N", 0.6667, 0.6699, 0.0149], ["N", 0.8374, 0.0033, 0.0126], ["N", 0.6646, 0.1689, 0.0139], ["N", 0.8331, 0.4992, 0.0141], ["N", 0.0055, 0.8363, 0.0119], ["N", 0.0015, 0.3364, 0.0132], ["Ga", 0.1664, 0.6667, 0.054], ["Ga", 0.3337, 0.0003, 0.0539], ["Ga", 0.1666, 0.1667, 0.0543], ["Ga", 0.3335, 0.5, 0.0545], ["Ga", 0.5005, 0.8345, 0.0542], ["Ga", 0.5005, 0.3334, 0.0542], ["Ga", 0.6667, 0.667, 0.0548], ["Ga", 0.8346, 0.0004, 0.054], ["Ga", 0.6657, 0.1671, 0.0543], ["Ga", 0.833, 0.4994, 0.0543], ["Ga", 0.0012, 0.8341, 0.0534], ["Ga", 0.0005, 0.3343, 0.0542], ["N", 0.0, 0.5, 0.0677], ["N", 0.1667, 0.8333, 0.0677], ["N", 0.0, 0.0, 0.0677], ["N", 0.1667, 0.3333, 0.0677], ["N", 0.3333, 0.6667, 0.0677], ["N", 0.3333, 0.1667, 0.0677], ["N", 0.5, 0.5, 0.0677], ["N", 0.6667, 0.8333, 0.0677], ["N", 0.5, 0.0, 0.0677], ["N", 0.6667, 0.3333, 0.0677], ["N", 0.8333, 0.6667, 0.0677], ["N", 0.8333, 0.1667, 0.0677], ["Ga", 0.0, 0.5, 0.1086], ["Ga", 0.1667, 0.8333, 0.1086], ["Ga", 0.0, 0.0, 0.1086], ["Ga", 0.1667, 0.3333, 0.1086], ["Ga", 0.3333, 0.6667, 0.1086], ["Ga", 0.3333, 0.1667, 0.1086], ["Ga", 0.5, 0.5, 0.1086], ["Ga", 0.6667, 0.8333, 0.1086], ["Ga", 0.5, 0.0, 0.1086], ["Ga", 0.6667, 0.3333, 0.1086], ["Ga", 0.8333, 0.6667, 0.1086], ["Ga", 0.8333, 0.1667, 0.1086], ["N", 0.1667, 0.6667, 0.122], ["N", 0.3333, 1.0, 0.122], ["N", 0.1667, 0.1667, 0.122], ["N", 0.3333, 0.5, 0.122], ["N", 0.5, 0.8333, 0.122], ["N", 0.5, 0.3333, 0.122], ["N", 0.6667, 0.6667, 0.122], ["N", 0.8333, 1.0, 0.122], ["N", 0.6667, 0.1667, 0.122], ["N", 0.8333, 0.5, 0.122], ["N", 0.0, 0.8333, 0.122], ["N", 1.0, 0.3333, 0.122], ["Ga", 0.1667, 0.6667, 0.163], ["Ga", 0.3333, 1.0, 0.163], ["Ga", 0.1667, 0.1667, 0.163], ["Ga", 0.3333, 0.5, 0.163], ["Ga", 0.5, 0.8333, 0.163], ["Ga", 0.5, 0.3333, 0.163], ["Ga", 0.6667, 0.6667, 0.163], ["Ga", 0.8333, 1.0, 0.163], ["Ga", 0.6667, 0.1667, 0.163], ["Ga", 0.8333, 0.5, 0.163], ["Ga", 0.0, 0.8333, 0.163], ["Ga", 1.0, 0.3333, 0.163], ["N", 0.0, 0.5, 0.1764], ["N", 0.1667, 0.8333, 0.1764], ["N", 0.0, 0.0, 0.1764], ["N", 0.1667, 0.3333, 0.1764], ["N", 0.3333, 0.6667, 0.1764], ["N", 0.3333, 0.1667, 0.1764], ["N", 0.5, 0.5, 0.1764], ["N", 0.6667, 0.8333, 0.1764], ["N", 0.5, 0.0, 0.1764], ["N", 0.6667, 0.3333, 0.1764], ["N", 0.8333, 0.6667, 0.1764], ["N", 0.8333, 0.1667, 0.1764], ["Ga", 0.0, 0.5, 0.2173], ["Ga", 0.1667, 0.8333, 0.2173], ["Ga", 0.0, 0.0, 0.2173], ["Ga", 0.1667, 0.3333, 0.2173], ["Ga", 0.3333, 0.6667, 0.2173], ["Ga", 0.3333, 0.1667, 0.2173], ["Ga", 0.5, 0.5, 0.2173], ["Ga", 0.6667, 0.8333, 0.2173], ["Ga", 0.5, 0.0, 0.2173], ["Ga", 0.6667, 0.3333, 0.2173], ["Ga", 0.8333, 0.6667, 0.2173], ["Ga", 0.8333, 0.1667, 0.2173], ["N", 0.1667, 0.6667, 0.2307], ["N", 0.3333, 1.0, 0.2307], ["N", 0.1667, 0.1667, 0.2307], ["N", 0.3333, 0.5, 0.2307], ["N", 0.5, 0.8333, 0.2307], ["N", 0.5, 0.3333, 0.2307], ["N", 0.6667, 0.6667, 0.2307], ["N", 0.8333, 1.0, 0.2307], ["N", 0.6667, 0.1667, 0.2307], ["N", 0.8333, 0.5, 0.2307], ["N", 0.0, 0.8333, 0.2307], ["N", 1.0, 0.3333, 0.2307], ["H", 0.3333, 1.0, 0.252], ["H", 0.1667, 0.1667, 0.252], ["H", 0.3333, 0.5, 0.252], ["H", 0.5, 0.8333, 0.252], ["H", 0.6667, 0.6667, 0.252], ["H", 0.6667, 0.1667, 0.252], ["H", 0.8333, 0.5, 0.252], ["H", 0.0, 0.8333, 0.252], ["H", 1.0, 0.3333, 0.252], ["O", 0.7157, 0.2075, 0.6697], ["O", 0.632, 0.2396, 0.9036], ["O", 0.6432, 0.5472, 0.6753], ["O", 0.0942, 0.1932, 0.6682], ["Nb", 0.1818, 0.1895, 0.9431], ["O", 0.7124, 0.0568, 0.9145], ["Nb", 0.0684, 0.6355, 0.654], ["Al", 0.8103, 0.8333, 0.6397], ["O", 0.3774, 0.9219, 0.9033], ["O", 0.458, 0.7393, 0.9151], ["O", 0.3208, 0.1764, 0.962], ["O", 0.6447, 0.4419, 0.7214], ["O", 0.4889, 0.1111, 0.8559], ["O", 0.1339, 0.9802, 0.7294], ["Nb", 0.8294, 0.9379, 0.7844], ["O", 0.0294, 0.0314, 0.9602], ["Nb", 0.8258, 0.5872, 0.7004], ["Nb", 0.6295, 0.0726, 0.696], ["O", 0.1933, 0.3708, 0.6246], ["O", 0.661, 0.8316, 0.6259], ["O", 0.8024, 0.1881, 0.9644], ["O", 0.7975, 0.6732, 0.6257], ["O", 0.2082, 0.2932, 0.7893], ["Al", 0.6721, 0.8458, 0.8504], ["Nb", 0.3165, 0.7876, 0.9341], ["O", 0.3622, 0.9732, 0.7577], ["O", 0.0652, 0.3149, 0.8733], ["Nb", 0.5366, 0.68, 0.9416], ["Al", 0.4907, 0.5337, 0.6907], ["O", 0.8074, 0.9955, 0.8664], ["O", 0.6513, 0.1868, 0.7291], ["O", 0.8129, 0.8579, 0.6754], ["O", 0.8272, 0.4974, 0.6638], ["Nb", 0.2644, 0.9314, 0.724], ["O", 0.3504, 0.3635, 0.6958], ["O", 0.659, 0.4605, 0.8686], ["Nb", 0.7205, 0.8373, 0.7094], ["O", 0.7946, 0.5167, 0.918], ["O", 0.197, 0.0434, 0.6797], ["Al", 0.8321, 0.3517, 0.6452], ["Nb", 0.396, 0.9136, 0.8634], ["O", 0.1749, 0.3314, 0.9619], ["O", 0.1586, 0.6465, 0.9183], ["O", 0.9123, 0.5227, 0.7268], ["O", 0.901, 0.3182, 0.9177], ["O", 0.1097, 0.2217, 0.732], ["O", 0.7571, 0.0284, 0.7132], ["O", 0.8044, 0.6459, 0.9644], ["Al", 0.0054, 0.4173, 0.857], ["O", 0.431, 0.9951, 0.6992], ["O", 0.9838, 0.5088, 0.9616], ["O", 0.1756, 0.7317, 0.732], ["O", 0.9791, 0.9722, 0.6274], ["Nb", 0.2884, 0.2354, 0.816], ["O", 0.0168, 0.1186, 0.9062], ["Al", 0.6761, 0.5074, 0.9463], ["O", 0.7244, 0.5839, 0.8118], ["Nb", 0.6581, 0.2804, 0.8647], ["Nb", 0.5547, 0.2762, 0.7394], ["O", 0.5189, 0.8527, 0.8591], ["O", 0.5089, 0.478, 0.6234], ["O", 0.6822, 0.3554, 0.6251], ["Nb", 0.8701, 0.1407, 0.8913], ["O", 0.2014, 0.7691, 0.864], ["O", 0.265, 0.7204, 0.6639], ["O", 0.9138, 0.7476, 0.8851], ["Nb", 0.0475, 0.5857, 0.7559], ["O", 0.7048, 0.8762, 0.8141], ["O", 0.0238, 0.431, 0.6649], ["O", 0.9403, 0.8572, 0.7902], ["O", 0.9709, 0.5266, 0.8789], ["O", 0.2859, 0.0766, 0.8026], ["O", 0.7408, 0.8608, 0.7516], ["O", 0.2782, 0.2679, 0.9082], ["O", 0.2742, 0.1424, 0.6249], ["O", 0.5132, 0.5081, 0.9625], ["O", 0.8259, 0.7326, 0.7181], ["O", 0.1439, 0.7395, 0.7862], ["Al", 0.7202, 0.4312, 0.7976], ["O", 0.9654, 0.5036, 0.6221], ["Al", 0.1383, 0.0786, 0.6481], ["O", 0.189, 0.1788, 0.849], ["O", 0.6599, 0.8281, 0.9621], ["Al", 0.0183, 0.7001, 0.8686], ["Al", 0.9067, 0.6965, 0.8031], ["O", 0.1202, 0.774, 0.6265], ["Nb", 0.4475, 0.7905, 0.6496], ["O", 0.4218, 0.5939, 0.6647], ["Al", 0.1581, 0.2299, 0.8818], ["Al", 0.0786, 0.2745, 0.7649], ["Nb", 0.6659, 0.1668, 0.94], ["Al", 0.0484, 0.3011, 0.649], ["O", 0.3726, 0.6491, 0.6186], ["O", 0.5528, 0.6745, 0.7141], ["O", 0.0056, 0.7099, 0.832], ["Nb", 0.9563, 0.5011, 0.9235], ["O", 0.7108, 0.3359, 0.8266], ["O", 0.0776, 0.4379, 0.7608], ["O", 0.3719, 0.1858, 0.7265], ["O", 0.4534, 0.3945, 0.8273], ["O", 0.5151, 0.0189, 0.9591], ["O", 0.5765, 0.8793, 0.6792], ["O", 0.6326, 0.6097, 0.9183], ["Al", 0.6781, 0.5027, 0.6416], ["Al", 0.609, 0.534, 0.8403], ["O", 0.229, 0.8335, 0.9617], ["O", 0.9294, 0.1309, 0.7799], ["Al", 0.3674, 0.4995, 0.6339], ["O", 0.8859, 0.55, 0.7815], ["O", 0.4676, 0.9317, 0.6259], ["Nb", 0.2087, 0.1839, 0.7053], ["O", 0.103, 0.5214, 0.8295], ["O", 0.6542, 0.3353, 0.9595], ["O", 0.6526, 0.683, 0.8604], ["O", 0.8234, 0.2595, 0.8635], ["O", 0.5784, 0.3242, 0.7768], ["Al", 0.2877, 0.925, 0.7911], ["O", 0.3653, 0.6761, 0.9624], ["Al", 0.7436, 0.6207, 0.8907], ["O", 0.0157, 0.7127, 0.6838], ["O", 0.888, 0.2295, 0.6278], ["O", 0.3319, 0.8621, 0.821], ["Al", 0.162, 0.698, 0.8246]]}, "definitions": "The barrier for holes is the channel's valence edge less the insulator's, and that for electrons is the insulator's conduction edge less the channel's. By our own rule, the glass's valence edge passes over one filled level for every 20 anions, which in oxides usually puts it 0.2 to 0.7 eV under the highest, and with nitrogen can put it further. Its conduction edge passes over up to as many empty levels that are spread over fewer than ten atoms.", "run_times": ["r²SCAN and HSE06 on the channel's crystal (4 atoms): 11 s on 16 vCPUs (Intel Xeon).", "melt, quench and vibrations of the glass with PET-MAD, 6 runs (108 atoms): 1,263 to 2,820 s each on 4 vCPUs (AMD EPYC, Intel Xeon).", "r²SCAN relaxation of the glass in the DFT code, 6 runs (108 atoms): 169 to 514 s each on 16 vCPUs (AMD EPYC, Intel Xeon).", "levels of the glass in the DFT code, once with HSE06 and twice with dielectric-dependent PBE0, 6 runs (108 atoms): 266 to 486 s each on 16 vCPUs (AMD EPYC, Intel Xeon).", "melt and quench of the insulator on the channel with PET-MAD, 10 runs (291 atoms): 1,407 to 2,378 s each on 16 vCPUs (AMD EPYC).", "r²SCAN relaxation of the stack in the DFT code, 10 runs (381 atoms): 387 to 877 s each on 16 vCPUs (AMD EPYC, Intel Xeon)."]}